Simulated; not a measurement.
{"formula": "FeCo3P4", "space_group": "Pm", "property": "orbital make-up of the electronic states", "method": {"name": "r²SCAN, with Löwdin's projections of the states", "program": "our DFT code", "known_error": "In our tests on 61 crystals, our DFT code and VASP agreed within 0.05 eV on a centre and 1 point on a share nine times in ten, but another choice of orbitals often changes a share by 10 to 60% of itself, and typically moves a centre by 0.1 eV, or by 0.3 for an early metal's d and 0.7 for a metal's p."}, "notes": ["Our DFT code projects the states on free atoms' orbitals, made orthogonal by Löwdin's method, and our own script averages over energy, so counts and shares are approximate.", "A shell's centre is the mean energy of the middle 80% of its filled states, over all its element's atoms, and its marks are the means around their 10% and 90% points. Its count includes its share of the bonds, so a formally empty shell has one too.", "Energies are from the Fermi level, and states are counted down to −12 eV, or −17 for P 3p. A shell may have gaps between its marks, so its centre is a mean and needn't be a level. Weight in a distant band can pull a mark far out, and the centre too.", "Densities of states are of both spins, and are converged to about 5%, except beside narrow peaks and in dips. Those at the Fermi level are averaged over about 0.1 eV, so beside a steep edge they take in its tail.", "The rest of the states lies in shells that aren't named, such as most elements' outer s, or in no orbital, as between the atoms. Most metals' empty p shells aren't projected on, so their neighbours' counts and shares take in part of that weight."], "caution": "The crystal's structure or ground state is in some doubt; see the notes after the results.", "values": {"filled_shells": {"Fe 3d": {"electrons_per_atom": 7.1, "centre_eV": -2.42, "lower_mark_eV": -5.4, "upper_mark_eV": -0.8}, "Co 3d": {"electrons_per_atom": 8.0, "centre_eV": -2.75, "lower_mark_eV": -5.4, "upper_mark_eV": -1.2}, "P 3p": {"electrons_per_atom": 3.5, "centre_eV": -5.52, "lower_mark_eV": -9.1, "upper_mark_eV": -2.8}}, "states_at_the_fermi_level_per_eV_per_atom": 0.34, "mean_states_per_eV_per_atom_in_ranges_from_the_fermi_level": {"−1.5 to 0 eV": 0.68, "−0.3 to 0 eV": 0.27, "0 to 0.3 eV": 0.44, "0 to 1.5 eV": 0.51}, "shares_at_the_fermi_level_percent": {"Co 3d": 55, "Fe 3d": 19, "P 3p": 19, "the rest": 7}, "states_at_the_fermi_level_per_eV_per_atom_of_its_element": {"Fe 3d": 0.52, "Co 3d": 0.5, "P 3p": 0.13}}, "structure": {"cell": {"a": 4.978, "b": 3.257, "c": 5.528, "beta": 90.14}, "sites": [["Fe", "1a", 0, 0, 0], ["Co", "1a", 0.4999, 0, 0.1004], ["Co", "1b", -0.0024, 0.5, 0.6011], ["Co", "1b", 0.497, 0.5, 0.5013], ["P", "1a", 0.3051, 0, 0.72], ["P", "1a", 0.8116, 0, 0.3794], ["P", "1b", 0.1853, 0.5, 0.2184], ["P", "1b", 0.6946, 0.5, 0.8841]], "relaxed_in": "r²SCAN", "starting_structure": "a calculated one from the Open Quantum Materials Database"}, "ground_state": {"method": "r²SCAN", "program": "our DFT code", "energy_above_hull_meV_per_atom": 0, "magnetic_order": "ferromagnetic", "kind_of_order_is_decided_in_this_method": false}, "notes_on_the_results": {"notes": ["Within 1.5 eV of the Fermi level the density of states, per eV and atom and averaged over about 0.1 eV, is highest (1.50) at the lower end of that range. Within 1.5 eV of the Fermi level it is lowest (0.22) at −0.30 eV.", "The remaining notes are on the crystal's structure and ground state.", "The magnetic order is undecided, since the lowest states are too close to rank with confidence. DFT often gives a metal weak moments that the real one lacks, so this one's may not be real."]}, "run_times": {"this_property": ["Our DFT code, r²SCAN single point with density of states (8 atoms, 539 k-points, 3,120-point k-mesh for the density of states, spin-polarised): 2.3 min on 16 vCPUs (AMD EPYC)."]}}